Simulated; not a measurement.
{"formula": "CsDyS2", "space_group": "R-3m", "property": "lattice thermal conductivity", "of": {"temperature_K": 600}, "method": {"name": "the phonons' Boltzmann equation with three-phonon, four-phonon and isotope scattering, and wave-like tunnelling between branches, on forces from r²SCAN+rVV10", "program": "Our DFT code, phono3py 4.13 and FourPhonon 1.3, with our own scripts for the force constants", "known_error": "In our test of r²SCAN near 300 K on 44 crystals that are bonded in three dimensions, it lay typically 13% above single crystals' measured values and 50% above polycrystals', and one in ten was off by a factor of 2."}, "notes": ["The crystal is taken as perfectly ordered, and any mixing of its elements on one kind of site, as in a solid solution, would usually lower the conductivity, and greatly if their masses differ widely.", "The conductivity is a mean over directions, for the perfect lattice as it is at 0 K, whether or not that survives to this temperature.", "The force constants were fitted to the forces in 108 randomly displaced supercells, with Born charges found by perturbation theory in our DFT code with r²SCAN.", "The strongest bonds set the cubic forces' share, which says little of a loosely held atom.", "The carriers' medians are weighted by the heat that each mode carries, and that of the free path needn't be the product of the other two. These medians follow whichever modes still carry the heat, so more scattering can raise them.", "Branches are counted from the lowest at each wavevector.", "The phonons' mesh has 3,969 wavevectors, and a listed mode's share of the heat is that of all its equivalent wavevectors together. The modes nearest Γ also stand for the longer waves that the mesh misses, so their shares, and those of the lowest frequencies, depend on the mesh. The four-phonon rates are sampled at random, so the lifetime and share of a mode that is scattered mostly that way can be far off.", "Tunnelling between branches is in the conductivity, and is left out of the shares of the heat and of the medians.", "The 4f levels of Dy, which scatter phonons and hold heat in a real crystal, are left out.", "Wavevectors q are in the reciprocal axes of the conventional cell.", "Our tests of these vibrations against measurement had no crystal with a partly filled 4f shell in the core.", "The remaining notes are on the crystal's structure and ground state.", "Dy is calculated as trivalent, with its 4f electrons held in the core, so their moment and levels are left out. Its PAW file is pslibrary's, regenerated with an added f projector that was set by agreement with VASP.", "The gap in r²SCAN+rVV10 is usually too narrow, but the 4f levels that are left out, above all Pr's and Tb's, can really lie inside a wide gap, and make the real one narrower still."], "caution": "Some of these results are doubtful; see the notes after them.", "structure": {"cell": {"a": 4.052, "c": 24.061}, "sites": [["Cs", "3a", 0, 0, 0], ["Dy", "3b", 0, 0, 0.5], ["S", "6c", 0, 0, 0.2276]], "relaxed_in": "r²SCAN+rVV10", "starting_structure": "a calculated one from the Materials Project"}, "values": {"conductivity_W_per_m_K": 1.8, "conductivity_by_axis_W_per_m_K": {"a": 2.0, "b": 2.0, "c": 1.4}, "isotopically_pure_conductivity_W_per_m_K": 1.8, "conductivity_in_100_nm_grains_W_per_m_K": 1.5, "conductivity_by_axis_within_one_100_nm_grain_W_per_m_K": {"a": 1.7, "b": 1.7, "c": 0.99}, "frequency_below_which_heat_is_carried_in_100_nm_grains_cm-1": {"50%": 56, "90%": 115}, "percent_of_heat_by_the_lowest_three_branches_in_100_nm_grains": 58, "lattice_thermal_diffusivity_mm2_per_s": 1.3, "isochoric_heat_capacity_MJ_per_m3_K": 1.43, "heat_carriers": {"median_free_path_nm": 13, "median_speed_km_per_s": 2.0, "median_lifetime_ps": 5.5, "percent_of_heat_capacity_that_carries_half_the_heat": 2.4}, "frequency_below_which_heat_is_carried_cm-1": {"50%": 48, "90%": 109}, "percent_of_heat_by_frequency_cm-1": {"0 to 20": 16, "20 to 40": 25, "40 to 60": 22, "60 to 80": 12, "80 to 100": 11, "100 to 120": 7, "120 to 140": 1, "140 to 160": 0, "160 to 180": 0, "180 to 200": 1, "over 200": 4}, "percent_of_heat_by_branch": {"1": 25, "2": 21, "3": 19, "4": 5, "5": 18, "6": 7, "7 to 12": 5}, "modes_that_carry_the_most_heat": [{"branch": 3, "at": "q = (1/21, 0, 0)", "equivalent_wavevectors": 6, "frequency_cm-1": 19, "speed_km_per_s": 4.2, "lifetime_ps": 34, "percent_of_heat": 3.5}, {"branch": 1, "at": "q = (0, 1/21, 1/3)", "equivalent_wavevectors": 6, "frequency_cm-1": 16, "speed_km_per_s": 2.6, "lifetime_ps": 69, "percent_of_heat": 2.4}, {"branch": 2, "at": "q = (1/21, 0, 1/3)", "equivalent_wavevectors": 6, "frequency_cm-1": 16, "speed_km_per_s": 2.5, "lifetime_ps": 69, "percent_of_heat": 2.3}, {"branch": 3, "at": "q = (0, 0, 1/3)", "equivalent_wavevectors": 2, "frequency_cm-1": 20, "speed_km_per_s": 4.2, "lifetime_ps": 52, "percent_of_heat": 2.1}, {"branch": 2, "at": "q = (1/21, 0, 0)", "equivalent_wavevectors": 6, "frequency_cm-1": 11, "speed_km_per_s": 2.5, "lifetime_ps": 42, "percent_of_heat": 1.6}, {"branch": 1, "at": "q = (1/21, 0, 1/3)", "equivalent_wavevectors": 6, "frequency_cm-1": 13, "speed_km_per_s": 1.9, "lifetime_ps": 74, "percent_of_heat": 1.4}, {"branch": 3, "at": "q = (0, 1/21, 1/3)", "equivalent_wavevectors": 6, "frequency_cm-1": 25, "speed_km_per_s": 3.8, "lifetime_ps": 17, "percent_of_heat": 1.3}, {"branch": 1, "at": "q = (1/21, 1/21, 1/3)", "equivalent_wavevectors": 12, "frequency_cm-1": 21, "speed_km_per_s": 2.5, "lifetime_ps": 22, "percent_of_heat": 1.1}], "heat_capacity_weighted_anharmonic_linewidth_percent_of_frequency": 4.0, "cubic_forces_at_classical_thermal_displacements_percent_of_harmonic": 29, "four_phonon_percent_of_heat_carrying_phonons_scattering": 21, "tunnelling_percent_of_conductivity": 5}, "ground_state": {"method": "r²SCAN+rVV10", "program": "our DFT code", "energy_above_hull_meV_per_atom": 0, "magnetic_order_without_4f_moments": "none"}, "notes_on_the_results": {"notes": ["The conductivity would be 37% higher without four-phonon scattering, and 4% lower in the relaxation-time approximation.", "Our own correction for the longest sound waves, which phono3py's mesh samples poorly, gives 7% of the conductivity.", "The grains' walls are taken to scatter every phonon. The conductivity in grains includes 0.10 W/(m K) of tunnelling, which was calculated again with the walls' scattering added to the modes' widths. The values by axis within one grain include tunnelling.", "Tunnelling isn't calculated again for the mean values without four-phonon scattering and with one isotope of each element, but is held at 0.10 W/(m K).", "By the fitted force constants, the lowest optical mode at Γ is 59 cm⁻¹, moving the atoms mostly perpendicular to c, with 62% of its kinetic energy on Cs and 33% on Dy; and the lowest mode of the waves that double the cell, at q = (0, 0, 3/2), is 38 cm⁻¹, moving the atoms mostly perpendicular to c, with 79% of its kinetic energy on Dy and 21% on S. Under 40 cm⁻¹ the fit can be off by tens of cm⁻¹, and can hide a weak instability. A mode can be low because its atoms are heavy, so these shares needn't show which atom is held most loosely.", "A separate calculation of its harmonic spectrum, by frozen waves, found no imaginary mode at its own wavevectors."]}, "run_times": {"this_property": ["Drawing of randomly displaced supercells: 1 s on 4 vCPUs (AMD EPYC).", "Our DFT code, r²SCAN+rVV10 single point, 46 runs: from 6 s (24 atoms, 12 k-points) to 21 s (32 atoms, 24 k-points) on 16 vCPUs, summing to 8.4 min.", "Our DFT code, r²SCAN+rVV10 single point, 66 runs: from 9 s (16 atoms, 2×2×2 k-mesh) to 29 s (28 atoms, 2×2×2 k-mesh) on 4 vCPUs (AMD EPYC), summing to 18 min.", "Our DFT code, r²SCAN DFPT permittivity and Born charges with their ground state (4 atoms, 196 k-points, 256-point k-mesh for the field's response in a reduced basis, 672-point k-mesh for the sum of the electric susceptibility): 2.0 min on 4 vCPUs (AMD EPYC).", "phono3py and FourPhonon, phonon Boltzmann transport with three-phonon scattering and randomly sampled four-phonon processes, after a fit of force constants to given forces (4 atoms, 3,969 three-phonon q-points): 6.3 min on 16 vCPUs (AMD EPYC).", "Together these used 5.3 vCPU-hours."]}}